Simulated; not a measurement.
{"formula": "Mg5Te4S", "space_group": "P3m1", "property": "relaxed structure and formation energy", "method": {"name": "r²SCAN+rVV10", "program": "dft", "known_error": "On compounds with a large volume per atom in our tests, it missed measured formation enthalpies by 0.06 eV per atom and volumes by 1.7% on average. Its competing phases and elements may have used any of our builds. Put on one zero, their energies agreed within 0.13 meV per atom in nine of ten, but about one magnetic run in fifty ended in another state."}, "notes": ["A learned potential took the relaxation's first steps, and DFT finished it. No distortion of lower symmetry was looked for, except any that an order of spins or orbitals brings, so the crystal may be unstable against one.", "The values with spin–orbit coupling rest on a further run, with no atom moved. All the others leave it out.", "The hull is built from a list of measured and predicted phases of these elements, in the same method. Most of those were relaxed by a learned potential and then loosely by DFT, which in a few left the potential's cell as it was.", "A label such as Mg1 counts that element's sites, in the structure's order.", "The formation energy is relative to hcp Mg, trigonal Te and orthorhombic S₈.", "Our list of phases has no other structure of this formula, so none was compared.", "The gap in r²SCAN+rVV10 is typically 20 to 30% too narrow, by our tests.", "With spin–orbit coupling a gap in r²SCAN+rVV10 is usually too narrow, so it needn't be nearer the real one than the gap without."], "structure": {"cell": {"a": 4.452, "c": 36.175}, "sites": [["Mg", "1a", 0, 0, 0], ["Mg", "1a", 0, 0, 0.1863], ["Mg", "1a", 0, 0, 0.3727], ["Mg", "1a", 0, 0, 0.5818], ["Mg", "1a", 0, 0, 0.791], ["Mg", "1b", "1/3", "2/3", 0.0814], ["Mg", "1b", "1/3", "2/3", 0.2677], ["Mg", "1b", "1/3", "2/3", 0.4772], ["Mg", "1b", "1/3", "2/3", 0.6864], ["Mg", "1b", "1/3", "2/3", 0.8956], ["Te", "1a", 0, 0, 0.1091], ["Te", "1a", 0, 0, 0.2955], ["Te", "1a", 0, 0, 0.5046], ["Te", "1a", 0, 0, 0.7137], ["Te", "1a", 0, 0, 0.9228], ["Te", "1b", "1/3", "2/3", 0.4], ["Te", "1b", "1/3", "2/3", 0.6092], ["Te", "1b", "1/3", "2/3", 0.8183], ["S", "1b", "1/3", "2/3", 0.0144], ["S", "1b", "1/3", "2/3", 0.2007]], "relaxed_in": "r²SCAN+rVV10", "before_relaxation": {"source": "a calculated one from the Alexandria database", "space_group": "P3m1", "cell": {"a": 4.495, "c": 36.552}, "sites": [["Mg", "1a", 0, 0, 0], ["Mg", "1a", 0, 0, 0.186], ["Mg", "1a", 0, 0, 0.3723], ["Mg", "1a", 0, 0, 0.5815], ["Mg", "1a", 0, 0, 0.7907], ["Mg", "1b", "1/3", "2/3", 0.0811], ["Mg", "1b", "1/3", "2/3", 0.2672], ["Mg", "1b", "1/3", "2/3", 0.477], ["Mg", "1b", "1/3", "2/3", 0.6861], ["Mg", "1b", "1/3", "2/3", 0.8955], ["Te", "1a", 0, 0, 0.1088], ["Te", "1a", 0, 0, 0.295], ["Te", "1a", 0, 0, 0.5043], ["Te", "1a", 0, 0, 0.7135], ["Te", "1a", 0, 0, 0.9227], ["Te", "1b", "1/3", "2/3", 0.3997], ["Te", "1b", "1/3", "2/3", 0.6089], ["Te", "1b", "1/3", "2/3", 0.8182], ["S", "1b", "1/3", "2/3", 0.0142], ["S", "1b", "1/3", "2/3", 0.2003]]}}, "values": {"formation_energy_eV_per_atom": -1.113, "energy_above_hull_meV_per_atom": 50, "cohesive_energy_eV_per_atom": 3.33, "band_gap_eV": 2.16, "gap_is_direct": true, "least_direct_gap_eV": 2.16, "density_g_per_cm3": 3.55, "volume_Å3_per_atom": 31.05, "magnetic_order": "none", "formation_energy_with_spin_orbit_eV_per_atom": -1.106, "band_gap_with_spin_orbit_eV": 1.9, "least_direct_gap_with_spin_orbit_eV": 1.9, "dimensions_of_bonding": 3, "is_polar": true, "nearest_neighbours_Å": {"Mg–S": 2.42, "Mg–Te": 2.75}, "neighbours": {"Mg1 and Mg2": "3 S at 2.62 Å and 1 Te at 2.79 Å [MgS₃Te, with angles of 101 and 116°]", "Mg3, Mg4, Mg5, Mg8, Mg9 and Mg10": "4 Te at 2.75 to 2.79 Å [MgTe₄ tetrahedron]", "Mg6 and Mg7": "1 S at 2.42 Å and 3 Te at 2.76 Å [MgSTe₃ tetrahedron]", "Te1, Te2, Te3, Te4, Te5, Te6, Te7 and Te8": "4 Mg at 2.75 to 2.79 Å", "S1 and S2": "4 Mg at 2.42 to 2.62 Å"}, "shortest_distances_of_other_pairs_Å": {"Mg–Mg": 3.91}, "lowest_mixture_of_other_formulas": [{"formula": "MgTe", "space_group": "P6_3mc", "share_of_atoms": 0.8, "formation_energy_eV_per_atom": -1.029, "structure_is_from": "the Materials Project"}, {"formula": "MgS", "space_group": "Fm-3m", "share_of_atoms": 0.2, "formation_energy_eV_per_atom": -1.699, "structure_is_from": "the Materials Project"}], "energy_above_that_mixture_meV_per_atom": 50}, "notes_on_the_results": {"notes": ["Through its 1 to 4 Te and 0 to 3 S, each Mg shares corners with 12 Mg (Mg–S/Te–Mg 101 to 116°).", "No moments survive from a start with parallel spins.", "The band gap is direct, at Γ."]}, "run_times": {"relaxation_and_ground_state": ["The learned potential PET-MAD, first guess at the structure, which DFT may not use (20 atoms): 14 s on 4 vCPUs (Intel Xeon).", "r²SCAN+rVV10 single point, 2 runs (20 atoms, 25 k-points): 18 s and 28 s (spin-polarised) on 4 vCPUs (AMD EPYC).", "r²SCAN+rVV10 single point (20 atoms, 81 k-points): 13 s on 16 vCPUs (AMD EPYC).", "r²SCAN+rVV10 relaxation (20 atoms, 25 k-points, 5 steps): 14 s on 16 vCPUs (AMD EPYC).", "r²SCAN+rVV10 single point with band energies (20 atoms, 25 k-points, bands at 26 k-points): 16 s on 16 vCPUs (AMD EPYC).", "r²SCAN+rVV10 single point with band energies (20 atoms, 25 k-points, bands at 6 k-points): 23 s on 4 vCPUs (AMD EPYC).", "r²SCAN+rVV10+SOC single point with band energies, 2 runs (20 atoms, 25 k-points): 24 s (with a search for the band edges over many further k-points) and 30 s (bands at 7 k-points) on 16 vCPUs (AMD EPYC).", "Together these used 31 vCPU-minutes."]}}